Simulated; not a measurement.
{"property": "binding of a point defect to a dislocation", "host": "AlAs", "host_structure": "zinc-blende", "dislocation": "perfect 60° dislocation", "burgers_vector": "1/2⟨110⟩, 4.02 Å long", "line": "⟨110⟩", "glide_plane": "{111}", "core": "Al core", "form": "glide set, with a 5/7 ring and a single period (rings as seen along the line)", "defect": "Sb in place of As", "series": ["Substitutes for As, and its vacancy, at the perfect 60° dislocation (Al core) in AlAs, by defect", "Sb in place of As at the dislocations of AlAs, by dislocation"], "definition": "The defect's energy in the perfect crystal less that at its best place found at the core, each over the same cell without it, so that a positive value means attraction. The defect is defined by the atoms added and removed, and may take any shape. The main value has the Fermi level at the middle of each method's own gap, and on each side the charge that HSE06 makes stable there, among those found. The cores' own bands keep their filling.", "cell": "A periodic cell of 576 atoms, 16.1 Å long along the line, has two straight dislocations of opposite sign. Each lies 20 Å from the nearest other, and the cell was strained to cancel its mean stress, except along the line. They were begun undissociated, and the cell is too small for widely split partials. The two cores are chemically unlike, and can carry opposite charges, which shifts each one's electrostatic potential. One dislocation takes the defect.", "method": "Plane-wave PAW DFT in our DFT code, at 0 K, with no vibrations or spin–orbit coupling. Every run has a cutoff of 330 eV (the middle of its fade, and below the program's default for many elements), with our DFT code's larger frozen core for As, and Gaussian smearing of 0.01 eV. r²SCAN relaxed the structures, at its own lattice. The values in HSE06 and a dielectric-dependent r²SCAN hybrid (12.1% exact exchange, which is 1/ε∞ in r²SCAN) are single points on those. Each supercell's energy follows our DFT code's search for lower electronic states, magnetic ones included. The reference is a perfect supercell of 576 atoms with the same length along the line. Forces are under 0.02 eV/Å, at the k-point (¼, ¼, ¼). Charged cells have Kumagai and Oba's correction, with r²SCAN's static permittivity (a mean of 10.3), and the two cells are aligned by the potential at the atoms farthest from the cores. A charge counts only where our own test finds its carriers bound to the defect, and not spread through the cell or along a core. A carrier that only a hybrid's own relaxation would trap is missed.", "search": "At the core the learned potential PET-MAD made 57 relaxations, from unlike sites and from random leaps. At each charge of the main search another learned potential relaxed 37 starts. DFT relaxed 20 structures: the lowest of those and some sites picked for their strain or bonding, and at other charges its own lowest and some with a bond opened. The perfect crystal was searched likewise, with 3 in DFT.", "known_errors": "This kind of calculation missed its small check against measurements. In Si, r²SCAN binds neutral O 44% and neutral B 90% more strongly than measured, and neutral Au 53% more weakly, though measurements average over sites. A weaker check of sites, mostly against images of nitride alloys, passed with 9 of 10: in eight cases in GaN, AlN and diamond (four from one experiment) r²SCAN puts the solute on the observed side of the core, as its size alone would, and in GaN it picks the dislocation that gathers more Al, but not the one that gathers more Mg. Binding energies in other hosts, and the charge levels, are unchecked. In 15 repeats, a cell with 1.8 times the atoms changed r²SCAN's binding by 0.025 eV (3%) on average, and by up to 0.08 eV (20%) for a charged dopant in GaAs. In 5, a longer line changed it by 0.016 eV (1%) on average. In 29 random cases, two searches from different seeds, one twice as wide and neither with exchanges of atoms, gave main values within 0.05 eV in 25. For a vacancy and an interstitial in SiC they differed by 0.6 and 0.7 eV (19 and 66%). In 6 cases the energy at some charge differed by over 0.1 eV, so the other charges and the levels are less sure. On 67 bindings in 14 semiconductors, r²SCAN in VASP differed by 0.024 eV (2%) on average, and at most by 0.18 eV (43%), for Cu in InP. That leaves out five in which VASP ended in another spin state, and those in which it gave no value. In 58 tests of r²SCAN, PBEsol and RPBE on small cells, these settings gave forces within 0.5% of those at 600 eV with the default cores.", "charge": {"at_the_core": 0, "in_the_perfect_crystal": 0}, "binding_energy_eV": {"r²SCAN": 0.62, "HSE06": 0.6, "dielectric-dependent r²SCAN hybrid": 0.63}, "agreement": "All find attraction. They span 0.03 eV, or 5% of their mean size.", "by_charge": {"+2": {"r²SCAN at the core": "leaves holes in a band", "r²SCAN in the perfect crystal": "leaves holes in a band"}, "0": {"r²SCAN at the core": "4 Al at 2.63–2.77 Å, 0.0 μB", "r²SCAN in the perfect crystal": "4 Al at 2.60–2.61 Å, 0.0 μB", "binding_eV": {"r²SCAN": 0.62, "HSE06": 0.6}}, "−1": {"r²SCAN at the core": "4 Al at 2.64–2.78 Å, 1.0 μB", "r²SCAN in the perfect crystal": "not calculated"}, "−2": {"r²SCAN at the core": "4 Al at 2.64–2.77 Å, 0.0 μB, but not stable while the clean core is neutral, so the core itself may hold these carriers", "r²SCAN in the perfect crystal": "leaves electrons in a band"}}, "charge_levels": {"about": "Transitions between the charges that count, in eV above the perfect crystal's valence edge, so with no shallow, hydrogen-like ones. HSE06 has only the charges that r²SCAN makes stable, or nearly so, in or near its gap, at the core or in the crystal. The core's are given only within the window in which the clean core stays neutral, as judged by the clean array's bands and by opening or forming a bond to trap two carriers, with like trials of one.", "r²SCAN": {"crystal's_gap": 1.81, "in_the_perfect_crystal": "none found", "window": [0.4, 1.21], "at_the_core": {"0/−1": 1.17}, "binding_eV_with_the_Fermi_level_at_the_window's_ends": [0.62, 0.65]}, "HSE06": {"crystal's_gap": 2.09, "in_the_perfect_crystal": "none found", "window": [0.43, 1.48], "at_the_core": {"0/−1": 1.44}, "binding_eV_with_the_Fermi_level_at_the_window's_ends": [0.6, 0.63]}}, "by_place": {"about": "r²SCAN's binding at each unlike place that it relaxed, with the charge 0 there and in the perfect crystal.", "columns": ["x from the core's middle (Å)", "y", "the clean site's volume (% over the crystal's)", "nearest atoms", "binding (eV)"], "rows": [[0.0, -3.3, 15.1, "4 Al at 2.63–2.77 Å", 0.62], [2.8, -0.2, 0.9, "4 Al at 2.61–2.81 Å", 0.29], [-3.8, -3.6, 3.8, "4 Al at 2.63–2.69 Å", 0.28], [-2.1, -0.3, 1.4, "4 Al at 2.55–2.68 Å", 0.06], [-9.7, 9.5, 0.0, "4 Al at 2.60–2.61 Å", 0.01, "between the dislocations"], [-0.5, 3.0, -5.9, "4 Al at 2.58–2.69 Å", -0.19], [0.0, -3.3, 15.1, "4 Al at 2.63–2.75 Å", -0.49]]}, "structures_in_r²SCAN": {"about": "Of the main states. Atoms are given in Å from the guest, with z along the line, and at the core y normal to {111}. The crystal's nearest neighbours are 2.46 Å apart. A Löwdin charge depends on its basis, and suits only a comparison of the two places.", "clean_core": {"period_ang": 4.02, "in_8.03_ang_of_line": {"rings_of_3_4_5_or_7_atoms": {"5": 2, "7": 6}, "atoms_without_their_four_usual_neighbours": {"Al bonded to 1 Al and 2 As": 2, "Al bonded to 1 Al and 3 As": 2}}, "shortest_and_longest_bonds_ang": {"Al–As": [2.38, 2.64], "Al–Al": [2.53, 2.53]}, "least_and_greatest_bond_angle_deg": [92, 141]}, "at_the_core": {"ang_from_the_core's_middle": 3.3, "side": "away from the extra half-plane (stretched)", "clean_site's_Voronoi_volume_percent_over_the_crystal's": 15.1, "clean_site's_neighbours": {"Al": 4}, "electron's_potential_energy_at_the_clean_site_over_the_far_atoms'_eV": -0.41, "nearest_atoms": "4 Al at 2.63–2.77 Å", "ang_off_its_site": 0.05, "host_atoms_that_moved_over_0.3_bonds": 0, "Lowdin_charge_e": -0.08, "moment_added_to_the_cell_muB": 0.0, "atoms": ["Sb 0.00 0.00 0.00", "Al -1.50 0.66 2.06", "Al -1.50 0.67 -2.18", "Al -0.07 -2.72 0.10", "Al 2.66 0.66 0.32", "As -0.03 -0.04 -4.04", "As -0.03 -0.04 4.06", "As -2.15 3.05 1.62", "As 3.70 -0.28 -1.70", "As 1.11 -3.54 -1.90", "As -3.80 -0.27 1.92", "As 1.11 -3.54 2.16", "As -2.43 -3.56 0.04", "As -3.80 -0.27 -2.14", "As 3.69 -0.28 2.36"]}, "in_the_perfect_crystal": {"nearest_atoms": "4 Al at 2.60–2.61 Å", "ang_off_its_site": 0.0, "host_atoms_that_moved_over_0.3_bonds": 0, "Lowdin_charge_e": -0.06, "moment_added_to_the_cell_muB": 0.0, "relaxation_volume_from_the_cell's_pressure_ang3": 11.8, "atoms": ["Sb 0.00 0.00 0.00", "Al -1.23 0.87 2.12", "Al -1.23 0.87 -2.12", "Al 2.46 0.87 0.00", "Al 0.00 -2.61 0.00", "As 0.00 0.00 -4.05", "As 0.00 0.00 4.05", "As 3.52 0.00 -2.03", "As 1.17 -3.32 -2.03", "As 3.52 0.00 2.03", "As 2.34 3.32 0.00", "As 1.17 -3.32 2.03", "As -2.35 -3.32 0.00", "As -1.17 3.32 -2.03", "As -3.52 0.00 2.03", "As -1.17 3.32 2.03", "As -3.52 0.00 -2.03"]}}, "run_times": ["r²SCAN relaxation of the host alone in the dipole's cell, with a search for lower electronic states, in our DFT code (576 atoms): 31 s on one H100.", "a search of a defect's sites and shapes, with the learned potential PET-MAD, 2 runs (576 atoms): 242 to 362 s each on 16 vCPUs (AMD EPYC, AMD EPYC 9755).", "r²SCAN relaxation of the defect in the dipole's cell, with a search for lower electronic states, in our DFT code, 20 runs (576 atoms): 30 to 283 s each on one H100.", "relaxations with a learned potential, and not DFT, 7 runs (576 atoms): 5 to 12 s each on one shared H100.", "r²SCAN relaxation of the host after the guest has left, in the dipole's cell, with a search for lower electronic states, in our DFT code, 4 runs (576 atoms): 33 to 36 s each on one H100.", "HSE06 single point of the defect in the dipole's cell, with a search for lower electronic states, in our DFT code, 3 runs (576 atoms): 52 to 55 s each on one H100.", "HSE06 single point of the host alone in the dipole's cell, with a search for lower electronic states, in our DFT code (576 atoms): 49 s on one H100.", "r²SCAN relaxation of carriers that the clean core traps, in the dipole's cell, with a search for lower electronic states, in our DFT code, 6 runs (576 atoms): 59 to 169 s each on one H100.", "HSE06 single point of carriers that the clean core traps, in the dipole's cell, with a search for lower electronic states, in our DFT code, 3 runs (576 atoms): 52 to 53 s each on one H100.", "dielectric-dependent r²SCAN hybrid single point of the defect in the dipole's cell, with a search for lower electronic states, in our DFT code (576 atoms): 69 s on one H100.", "dielectric-dependent r²SCAN hybrid single point of the host alone in the dipole's cell, with a search for lower electronic states, in our DFT code (576 atoms): 70 s on one H100.", "r²SCAN relaxation of the host alone in the perfect supercell, with a search for lower electronic states, in our DFT code (576 atoms): 24 s on one H100.", "r²SCAN relaxation of the defect in the perfect supercell, with a search for lower electronic states, in our DFT code, 3 runs (576 atoms): 27 to 36 s each on one H100.", "HSE06 single point of the defect in the perfect supercell, with a search for lower electronic states, in our DFT code (576 atoms): 49 s on one H100.", "HSE06 single point of the host alone in the perfect supercell, with a search for lower electronic states, in our DFT code (576 atoms): 50 s on one H100.", "dielectric-dependent r²SCAN hybrid single point of the defect in the perfect supercell, with a search for lower electronic states, in our DFT code (576 atoms): 71 s on one H100.", "dielectric-dependent r²SCAN hybrid single point of the host alone in the perfect supercell, with a search for lower electronic states, in our DFT code (576 atoms): 72 s on one H100."]}